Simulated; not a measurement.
{"formula": "BaLa4In5", "space_group": "P4/mmm", "property": "Bader charges", "method": {"name": "r²SCAN, with Bader's analysis of the density", "program": "our DFT code", "known_error": "In our tests on over 100 crystals, our DFT code's and VASP's mean charges of an element differed by 0.01 e in the median, and by about 0.3 e at most, in perchlorates, where our DFT code's match a calculation with all the electrons."}, "notes": ["Sites are numbered by element in the order of the structure's list, and are given only where an element's atoms differ by 0.05 e or more.", "A Bader charge is not an oxidation state: in a salt it's usually smaller, and in an alloy it also counts how the atoms share the space.", "Our own script averages the atoms' charges, and gives any maximum of the density on a bond between two like atoms of a non-metal or metalloid to those atoms.", "Electrons between the atoms, as in an electride, count as an atom's unless the density has a maximum there."], "values": {"mean_charges_e": {"Ba": 1.1, "La": 1.2, "In": -1.18}, "charges_of_unlike_sites_e": {"In1": -1.2, "In2": -1.2, "In3": -1.15}, "mean_basin_volumes_Å3": {"Ba": 30.5, "La": 26.6, "In": 37.4}}, "structure": {"cell": {"a": 4.021, "c": 20.034}, "sites": [["Ba", "1a", 0, 0, 0], ["La", "2g", 0, 0, 0.2086], ["La", "2g", 0, 0, 0.4031], ["In", "1d", 0.5, 0.5, 0.5], ["In", "2h", 0.5, 0.5, 0.1178], ["In", "2h", 0.5, 0.5, 0.3071]], "relaxed_in": "r²SCAN", "starting_structure": "a calculated one from the Alexandria database"}, "ground_state": {"method": "r²SCAN", "program": "our DFT code", "energy_above_hull_meV_per_atom": 32, "magnetic_order": "none"}, "run_times": {"this_property": ["Our DFT code, r²SCAN single point with Bader charges (10 atoms, 288 k-points): 37 s on 4 vCPUs (AMD EPYC)."]}}